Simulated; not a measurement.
{"formula": "AlGeS", "space_group": "R-3m", "property": "lattice thermal conductivity", "of": {"temperature_K": 600}, "method": {"name": "the phonons' Boltzmann equation with three-phonon, four-phonon and isotope scattering, and wave-like tunnelling between branches, on forces from r²SCAN+rVV10", "program": "The DFT code, phono3py 4.13 and FourPhonon 1.3, with our own scripts for the force constants", "known_error": "In our test of r²SCAN+rVV10 near 300 K on 14 crystals of layers or chains, and none of molecules, it was typically a factor of 1.4 from the measured value, and mostly too high."}, "notes": ["The conductivity is a mean over directions, for the perfect lattice as it is at 0 K, whether or not that survives to this temperature.", "The force constants were fitted to the forces in 124 randomly displaced supercells, with Born charges found by perturbation theory with r²SCAN.", "Across weak bonds the value is the least sure: in three layered crystals, other random supercells moved it by 11 to 24%, and the ratio of the best direction to the worst by up to 37%.", "The strongest bonds set the cubic forces' share, which says little of a loosely held atom.", "The carriers' medians are weighted by the heat that each mode carries, and that of the free path needn't be the product of the other two. These medians follow whichever modes still carry the heat, so more scattering can raise them.", "The carriers' speed along a direction is only its part that way, and the figures that name no direction are of the mean.", "Branches are counted from the lowest at each wavevector.", "The phonons' mesh has 2,025 wavevectors, and a listed mode's share of the heat is that of all its equivalent wavevectors together. The modes nearest Γ also stand for the longer waves that the mesh misses, so their shares, and those of the lowest frequencies, depend on the mesh.", "Tunnelling between branches is in the conductivity, and is left out of the shares of the heat and of the medians.", "The grains' walls are taken to scatter every phonon. The values by axis within one grain include tunnelling.", "The crystal is taken as perfectly ordered, and any mixing of its elements on one kind of site, as in a solid solution, would usually lower the conductivity, and greatly if their masses differ widely.", "Wavevectors q are in the reciprocal axes of the conventional cell."], "caution": "Some of these results are doubtful; see the notes after them.", "structure": {"cell": {"a": 3.754, "c": 32.632}, "sites": [["Al", "6c", 0, 0, 0.2442], ["Ge", "6c", 0, 0, 0.3188], ["S", "6c", 0, 0, 0.1177]], "relaxed_in": "r²SCAN+rVV10", "starting_structure": "a calculated one from the Alexandria database"}, "values": {"conductivity_W_per_m_K": 10, "conductivity_by_axis_W_per_m_K": {"a": 15, "b": 15, "c": 1.6}, "isotopically_pure_conductivity_W_per_m_K": 11, "conductivity_in_100_nm_grains_W_per_m_K": 6.5, "conductivity_by_axis_within_one_100_nm_grain_W_per_m_K": {"a": 9.4, "b": 9.4, "c": 0.76}, "frequency_below_which_heat_is_carried_in_100_nm_grains_cm-1": {"50%": 96, "90%": 197}, "percent_of_heat_by_the_lowest_three_branches_in_100_nm_grains": 46, "lattice_thermal_diffusivity_mm2_per_s": 5.8, "isochoric_heat_capacity_MJ_per_m3_K": 1.81, "heat_carriers": {"median_free_path_nm": 34, "median_speed_km_per_s": 2.8, "median_lifetime_ps": 12, "percent_of_heat_capacity_that_carries_half_the_heat": 2.6}, "heat_carriers_along_the_best_direction": {"median_speed_km_per_s": 2.5, "median_lifetime_ps": 10, "percent_of_heat_capacity_that_carries_half_the_heat": 1.7}, "heat_carriers_along_the_worst_direction": {"median_speed_km_per_s": 1.7, "median_lifetime_ps": 71, "percent_of_heat_capacity_that_carries_half_the_heat": 0.07}, "frequency_below_which_heat_is_carried_cm-1": {"50%": 68, "90%": 175}, "percent_of_heat_by_frequency_cm-1": {"0 to 25": 10, "25 to 50": 30, "50 to 75": 14, "75 to 100": 10, "100 to 125": 10, "125 to 150": 10, "150 to 175": 5, "175 to 200": 4, "200 to 225": 2, "over 225": 4}, "percent_of_heat_by_branch": {"1": 20, "2": 21, "3": 20, "4": 8, "5": 7, "6": 9, "7 to 18": 15}, "modes_that_carry_the_most_heat": [{"branch": 3, "at": "q = (1/15, 0, 0)", "equivalent_wavevectors": 6, "frequency_cm-1": 40, "speed_km_per_s": 5.5, "lifetime_ps": 53, "percent_of_heat": 3.4}, {"branch": 3, "at": "q = (1/15, 0, 1/3)", "equivalent_wavevectors": 6, "frequency_cm-1": 41, "speed_km_per_s": 5.4, "lifetime_ps": 57, "percent_of_heat": 2.8}, {"branch": 2, "at": "q = (1/15, 0, 0)", "equivalent_wavevectors": 6, "frequency_cm-1": 24, "speed_km_per_s": 3.3, "lifetime_ps": 120, "percent_of_heat": 2.6}, {"branch": 3, "at": "q = (0, 1/15, 1/3)", "equivalent_wavevectors": 6, "frequency_cm-1": 41, "speed_km_per_s": 5.4, "lifetime_ps": 43, "percent_of_heat": 2.2}, {"branch": 2, "at": "q = (0, 1/15, 1/3)", "equivalent_wavevectors": 6, "frequency_cm-1": 24, "speed_km_per_s": 3.2, "lifetime_ps": 110, "percent_of_heat": 1.9}, {"branch": 2, "at": "q = (1/15, 0, 1/3)", "equivalent_wavevectors": 6, "frequency_cm-1": 25, "speed_km_per_s": 3.2, "lifetime_ps": 95, "percent_of_heat": 1.6}, {"branch": 3, "at": "q = (1/15, 0, 2/3)", "equivalent_wavevectors": 6, "frequency_cm-1": 42, "speed_km_per_s": 5.0, "lifetime_ps": 46, "percent_of_heat": 1.5}, {"branch": 1, "at": "q = (1/15, 0, 0)", "equivalent_wavevectors": 6, "frequency_cm-1": 15, "speed_km_per_s": 2.7, "lifetime_ps": 73, "percent_of_heat": 1.1}], "heat_capacity_weighted_anharmonic_linewidth_percent_of_frequency": 1.5, "cubic_forces_at_classical_thermal_displacements_percent_of_harmonic": 23, "four_phonon_percent_of_heat_carrying_phonons_scattering": 15, "tunnelling_percent_of_conductivity": 1}, "ground_state": {"method": "r²SCAN+rVV10", "program": "dft", "energy_above_hull_meV_per_atom": 66, "magnetic_order": "none"}, "notes_on_the_results": {"notes": ["The conductivity would be 20% higher without four-phonon scattering, and 8% lower in the relaxation-time approximation.", "Our own correction for the longest sound waves, which phono3py's mesh samples poorly, gives 8% of the conductivity.", "By the fitted force constants, the lowest optical mode at Γ is 76 cm⁻¹, moving the atoms mostly perpendicular to c, with 45% of its kinetic energy on Ge, 30% on S and 25% on Al; and the lowest mode of the waves that double the cell, at q = (0, 0, 3/2), is 21 cm⁻¹, moving the atoms mostly perpendicular to c, with 64% of its kinetic energy on Ge, 19% on S and 17% on Al. Under 40 cm⁻¹ the fit can be off by tens of cm⁻¹, and can hide a weak instability. A mode can be low because its atoms are heavy, so these shares needn't show which atom is held most loosely.", "A separate calculation of its harmonic spectrum, by frozen waves, found no imaginary mode at its own wavevectors.", "The remaining notes are on the crystal's structure and ground state.", "At its size, the gap in r²SCAN+rVV10 is typically 20 to 40% too narrow, by our tests, and can be under half the real one."]}, "run_times": {"this_property": ["Drawing of randomly displaced supercells: 1 s on 4 vCPUs (AMD EPYC).", "r²SCAN+rVV10 single point, 98 runs: from 5 s (24 atoms, 15 k-points) to 17 s (24 atoms, 18 k-points) on 16 vCPUs, summing to 12 min.", "r²SCAN+rVV10 single point, 30 runs (18 atoms): from 8 s to 12 s (both of those: 18 k-points) on 4 vCPUs (AMD EPYC), summing to 5.1 min.", "r²SCAN DFPT permittivity and Born charges with their ground state (6 atoms, 169 k-points, 675-point k-mesh for the density and further k-points of its own for the field's response): 36 s on 16 vCPUs (AMD EPYC).", "phono3py and FourPhonon, phonon Boltzmann transport with three-phonon scattering and randomly sampled four-phonon processes, after a fit of force constants to given forces (6 atoms, 2,025 three-phonon q-points): 3.3 min on 16 vCPUs (AMD EPYC).", "Together these used 4.6 vCPU-hours."]}}